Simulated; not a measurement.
{"formula": "NaIrIn5", "space_group": "P4/mmm", "property": "electric field gradients and quadrupole couplings", "method": {"name": "r²SCAN", "program": "dft", "known_error": "These runs use's own PAW data, which differ from the ground state's."}, "notes": ["The gradients are for atoms at rest. Vzz is the tensor's principal value of largest size. A coupling is the size of eQVzz/h, for the isotope's tabulated quadrupole moment Q (Stone, IAEA, INDC(NDS)-0833, 2021). A site's number counts its element's sites in the structure's order.", "Spin–orbit coupling is left out, which can move the gradients at and beside Ir and In. In our tests it moved some heavy elements' by next to nothing, and Bi's in Bi₂Se₃ by over half.", "At Na, In1 and In2, a coarser mesh of k-points may change the gradient by up to a quarter, or by 0.04 × 10²¹ V/m² where it is small."], "caution": "Some of these results are doubtful; see the notes after them.", "structure": {"cell": {"a": 4.65, "c": 7.445}, "sites": [["Na", "1a", 0, 0, 0], ["Ir", "1b", 0, 0, 0.5], ["In", "1c", 0.5, 0.5, 0], ["In", "4i", 0, 0.5, 0.2986]], "relaxed_in": "r²SCAN", "starting_structure": "a calculated one from the Alexandria database"}, "values": {"sites": {"Na": {"Vzz_1e21_V_per_m2": 0.19, "asymmetry": 0.0, "isotope": "23Na", "quadrupole_coupling_size_MHz": 0.49, "highest_NQR_line_MHz": 0.245}, "Ir": {"Vzz_1e21_V_per_m2": 2.2, "asymmetry": 0.0, "Vzz_axis": "along c", "isotope": "191Ir", "quadrupole_coupling_size_MHz": 43.3, "highest_NQR_line_MHz": 21.7}, "In1": {"Vzz_1e21_V_per_m2": -2.72, "asymmetry": 0.0, "isotope": "115In", "quadrupole_coupling_size_MHz": 50.7, "highest_NQR_line_MHz": 8.46}, "In2": {"Vzz_1e21_V_per_m2": 16.2, "asymmetry": 0.97, "isotope": "115In", "quadrupole_coupling_size_MHz": 302, "highest_NQR_line_MHz": 46.3}}}, "ground_state": {"method": "r²SCAN", "program": "dft", "energy_above_hull_meV_per_atom": 27, "magnetic_order": "none"}, "notes_on_the_results": {"notes": ["At Ir, a coarser mesh of k-points changes the gradient by 12%.", "By Löwdin's projections in the DFT code, Ir's d orbitals hold 8.27 electrons, and dxy + dx²−y² − (dxz + dyz)/2 − dz² is −0.04, with z along the axis of Vzz. These counts move charge from anions to cations, so they compare only between sites with like neighbours, and to about 0.03 electron. A positive imbalance makes Vzz more positive, but uneven p orbitals, which aren't counted, often outweigh it.", "The gradient at Ir is less sure than the known error says.", "Where the asymmetry is near 1, Vzz's sign and axis say little."]}, "run_times": {"this_property": ["r²SCAN single point with electric field gradients (7 atoms, 2,592 k-points): 30 s on 4 vCPUs (Intel Xeon).", "r²SCAN single point with electric field gradients on a coarser k-mesh as a check (7 atoms, 1,210 k-points): 18 s on 4 vCPUs (Intel Xeon).", "r²SCAN single point (7 atoms, 576 k-points): 22 s on 4 vCPUs (Intel Xeon).", "Together these used 4.7 vCPU-minutes."]}}